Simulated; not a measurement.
{"formula": "Ca3Fe3SbSi2O14", "space_group": "P321", "property": "surface energy and band edges", "of": {"face": "(1 0 -1 1)", "terminations": ["Ca, with 2 O at 0.14 Å beneath it as cut", "O, with Fe at 0.48 Å beneath it as cut"]}, "method": {"name": "r²SCAN+U (U = 2.5 eV on Fe) on a slab", "program": "dft"}, "notes": ["The cut breaks 12.8 Ca–O (2.37 to 2.91 Å), 2.8 Fe–O (1.88 Å), 1.4 Sb–O (1.98 Å) and 1.4 Si–O (1.65 Å) bonds per nm², besides 2.8 Fe–O (2.72 Å) contacts, for the two new faces together.", "The slab's two sides differ, so its energy and stress are their means, and any pair of numbers is in the order of the terminations.", "With a U, the d or f electrons at a face may have several states, and no other was sought.", "The slab is bare and stoichiometric. A learned potential (PET-OMat) chose its cut.", "The values leave out spin–orbit coupling.", "The remaining notes are on the crystal's structure and ground state.", "In our tests on oxides, the gap in r²SCAN with a U missed measured ones by 0.5 eV on average, and was about as often too wide as too narrow.", "r²SCAN+U can choose the wrong magnetic order, or give one to a crystal that really has none."], "caution": "Some of these results are doubtful; see the notes after them.", "values": {"mean_surface_energy_J_per_m2": null, "ionisation_energy_eV": null, "electron_affinity_eV": null}, "structure": {"cell": {"a": 8.125, "c": 5.078}, "sites": [["Ca", "3e", 0.4268, 0, 0], ["Fe", "3f", 0.7499, 0, 0.5], ["Sb", "1a", 0, 0, 0], ["Si", "2d", "1/3", "2/3", 0.4467], ["O", "2d", "1/3", "2/3", 0.762], ["O", "6g", 0.0784, 0.2227, 0.7673], ["O", "6g", 0.1548, 0.6766, 0.3099]], "relaxed_in": "r²SCAN+U (U = 2.5 eV on Fe)", "starting_structure": "a calculated one from the Materials Cloud three-dimensional crystals database, as copied in the data set Massive Atomic Diversity", "slab": {"atoms": 115, "thickness_A": 20.6, "surface_cell": {"a": 8.13, "b": 9.58, "gamma": 64.9}}}, "ground_state": {"method": "r²SCAN+U", "program": "dft", "energy_above_hull_meV_per_atom": 42, "magnetic_order": "ferrimagnetic", "kind_of_order_is_decided_in_this_method": false}, "notes_on_the_results": {"notes": ["As cut, the slab has an electric field inside, from a polar cut or from charge that passes between its sides, and it wasn't relaxed. Another termination of this face needn't have one. Such a field tilts a slab's levels, and makes its energy depend on its thickness. So its figures are unreliable, and none is given as a value.", "The remaining notes are on the crystal's structure and ground state.", "The magnetic order is undecided, since most of the net moment is that of Fe spins, alone or in chains or layers, on which the other spins' couplings largely cancel, and no order was obtained that differs only in that these alternate.", "A non-collinear magnetic order, of which none was calculated, is likely to be lower."], "on_the_method": {"known_error": "None applies, since it gives no value."}}, "run_times": {"this_property": ["The learned potential PET-OMat, first guess at the structure, which DFT may not use (23 atoms): 22 s on 4 vCPUs (Intel Xeon).", "The learned potential PET-OMat, screening and relaxations of candidate slabs, 5 runs: from 2.1 min (at most 96 atoms, 1 face) to 7.8 min (at most 200 atoms, 3 faces) on 16 vCPUs, summing to 22 min.", "r²SCAN+U relaxation in a fixed cell, 7 runs (spin-polarised, cell with vacuum): from 79 s (69 atoms, 8 k-points, 9 steps) to 38 min (138 atoms, 16 k-points, 7 steps) on 16 vCPUs, summing to 2.0 h.", "r²SCAN+U relaxation in a fixed cell (69 atoms, 4 k-points, spin-polarised, cell with vacuum, 7 steps): 9 s on one H100 GPU.", "r²SCAN+U single point, 4 runs (spin-polarised): from 86 s (23 atoms, 108 k-points) to 3.5 min (46 atoms, 12 k-points, cell with vacuum) on 4 vCPUs, summing to 9.0 min.", "r²SCAN+U single point, 20 runs (spin-polarised): from 21 s (23 atoms, 54 k-points) to 50 min (115 atoms, 42 k-points, cell with vacuum) on 16 vCPUs, summing to 3.9 h.", "r²SCAN+U single point, 2 runs (138 atoms, 36 k-points, spin-polarised, cell with vacuum): 39 to 40 min each on 32 vCPUs (Intel Xeon).", "r²SCAN+U single point with band energies, 2 runs (spin-polarised, cell with vacuum): 2.0 min (69 atoms, 12 k-points, bands at 29 k-points) and 36 min (115 atoms, 42 k-points, bands at 17 k-points) on 16 vCPUs.", "r²SCAN+U single point with band energies (23 atoms, 36 k-points, bands at 1 k-point, spin-polarised): 25 s on 4 vCPUs (AMD EPYC).", "r²SCAN+U single point with band energies (138 atoms, 36 k-points, bands at 14 k-points, spin-polarised, cell with vacuum): 25 min on 32 vCPUs (Intel Xeon).", "HSE06 single point with band energies (23 atoms, 36 k-points, bands at 4 k-points, spin-polarised): 2.0 min on 16 vCPUs (AMD EPYC).", "HSE06 single point (46 atoms, 6 k-points, spin-polarised, cell with vacuum): 3.2 min on 16 vCPUs (Intel Xeon).", "Together these used 167 vCPU-hours and 9 s of an H100.", "These runs were for 6 cuts of its faces together."]}}